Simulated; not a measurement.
{"formula": "NbVW4", "space_group": "P4/mmm", "property": "relaxed structure and formation energy", "method": {"name": "r²SCAN", "program": "our DFT code", "known_error": "On alloys and other crystals with few anions or none in our tests, it missed measured formation enthalpies by 0.05 eV per atom and volumes by 1.5% on average. Its competing phases and elements may have used any of our builds. Put on one zero, their energies agreed within 0.13 meV per atom in nine of ten, but about one magnetic run in fifty ended in another state."}, "notes": ["A learned potential took the relaxation's first steps, and DFT finished it. No distortion of lower symmetry was looked for, except any that an order of spins or orbitals brings, so the crystal may be unstable against one.", "The values with spin–orbit coupling rest on a further run, with no atom moved. All the others leave it out. In our tests on six compounds, our DFT code and VASP differed by 0.01 eV per atom on average in the coupling's effect on the formation energy.", "The hull is built from a list of measured and predicted phases of these elements, in the same method. Most of those were relaxed by a learned potential and then loosely by DFT, which in a few left the potential's cell as it was.", "In our tests the cohesive energies of 22 transition metals missed by 0.4 eV per atom on average, and a compound carries its elements' errors in proportion.", "The states at the Fermi level are averaged over about 0.1 eV.", "A label such as W1 counts that element's sites, in the structure's order.", "The formation energy is relative to bcc Nb, bcc V and bcc W.", "Our list of phases has no other structure of this formula, so none was compared."], "values": {"formation_energy_eV_per_atom": -0.066, "energy_above_hull_meV_per_atom": 14, "cohesive_energy_eV_per_atom": 7.23, "band_gap_eV": 0.0, "states_at_fermi_level_per_eV_per_atom": 0.37, "unenhanced_sommerfeld_coefficient_mJ_per_K2_per_mol_of_atoms": 0.88, "density_g_per_cm3": 15.49, "volume_Å3_per_atom": 15.71, "magnetic_order": "none", "formation_energy_with_spin_orbit_eV_per_atom": -0.052, "band_gap_with_spin_orbit_eV": 0.0, "states_at_fermi_level_with_spin_orbit_per_eV_per_atom": 0.44, "dimensions_of_bonding": 3, "is_polar": false, "nearest_neighbours_Å": {"V–W": 2.7, "W–W": 2.72, "Nb–W": 2.78}, "neighbours": {"Nb": "10 W (8 at 2.78 and 2 at 3.21 Å) and 4 Nb at 3.15 Å", "V": "10 W (8 at 2.70 and 2 at 3.08 Å) and 4 V at 3.15 Å", "W1": "4 V at 2.70 Å, 9 W (4 at 2.72, 1 at 3.05 and 4 at 3.15 Å) and 1 Nb at 3.21 Å", "W2": "9 W (4 at 2.72, 4 at 3.15 and 1 at 3.31 Å), 4 Nb at 2.78 Å and 1 V at 3.08 Å"}, "lowest_mixture_of_other_formulas": [{"formula": "VW3", "space_group": "Fm-3m", "share_of_atoms": 0.667, "formation_energy_eV_per_atom": -0.092, "structure_is_from": "the Materials Project"}, {"formula": "NbW", "space_group": "Fd-3m", "share_of_atoms": 0.333, "formation_energy_eV_per_atom": -0.058, "structure_is_from": "OQMD"}], "energy_above_that_mixture_meV_per_atom": 14}, "structure": {"cell": {"a": 3.154, "c": 9.474}, "sites": [["Nb", "1a", 0, 0, 0], ["V", "1d", 0.5, 0.5, 0.5], ["W", "2g", 0, 0, 0.3392], ["W", "2h", 0.5, 0.5, 0.1748]], "relaxed_in": "r²SCAN", "before_relaxation": {"source": "a calculated one from the Alexandria database", "space_group": "P4/mmm", "cell": {"a": 3.173, "c": 9.536}, "sites": [["Nb", "1a", 0, 0, 0], ["V", "1d", 0.5, 0.5, 0.5], ["W", "2g", 0, 0, 0.3394], ["W", "2h", 0.5, 0.5, 0.175]]}}, "notes_on_the_results": {"notes": ["The relaxed crystal is itself among the listed phases, one from Alexandria.", "No lower state came from starting with parallel or opposed spins."]}, "run_times": {"relaxation_and_ground_state": ["The learned potential PET-OMat, first guess at the structure, which DFT may not use (6 atoms): 9 s on 4 vCPUs (AMD EPYC).", "Our DFT code, r²SCAN single point, 12 runs: from 6 s (6 atoms, 324 k-points, light settings) to 22 s (12 atoms, 162 k-points, spin-polarised, light settings) on 4 vCPUs (AMD EPYC), summing to 2.5 min.", "Our DFT code, r²SCAN relaxation (6 atoms, 392 k-points, 6 steps): 16 s on 4 vCPUs (AMD EPYC).", "Our DFT code, r²SCAN single point with band energies (6 atoms, 486 k-points, bands at 234 k-points): 14 s on 4 vCPUs (AMD EPYC).", "Our DFT code, r²SCAN single point with density of states (6 atoms, 243 k-points, 1,944-point k-mesh for the density of states): 12 s on 4 vCPUs (AMD EPYC).", "Our DFT code, r²SCAN+SOC single point with density of states (6 atoms, 243 k-points, 1,944-point k-mesh for the density of states): 19 s on 16 vCPUs (AMD EPYC).", "Together these used 19 vCPU-minutes."]}}